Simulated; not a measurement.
{"stack_from_the_bottom_up": "NiSi(010) | about 5 Å of melt-quenched TaN | NiSi(010)", "subject": "The electrical resistance and the adhesion of a thin melt-quenched film between two conductors, as at the floor of a via in a chip's wiring.", "series": ["Conductors on both sides of about 5 Å of melt-quenched TaN (what changes is the conductor)", "Films of melt-quenched TaN between two crystals of NiSi(010) (what changes is the film's thickness)"], "method": {"structure": "Plane-wave PAW r²SCAN in our DFT code, at 0 K, with a smooth cutoff centred on 510 eV and no spin–orbit coupling. The slab has 204 atoms and 85 Å², with vacuum beyond it and a dipole correction. Its crystals share one plane lattice, at which each bulk was relaxed along the normal. Each lead's outer planes keep that bulk's spacing, and the upper ones move as one block. The rest was relaxed with 10 k-points in the plane and 0.2 eV of Gaussian smearing, without spin.", "search": "The film's atoms were placed at random and heated to 5250 K between frozen leads, at a chosen density, on the learned potential PET-MAD-XS. It was cooled at once or within up to 7 ps (with every mass set to 40 u), and then briefly warmed to 700 K with the leads and its thickness free. Of 45 such quenches, PET-MAD picked the lowest that kept both leads whole and were nowhere much ordered, or else the least ordered. r²SCAN relaxed 3, which can order one further, and its lowest is given. So they're small samples of a very fast quench, chosen against order, and neither the film's lowest form nor a deposited film.", "resistance": "Landauer transmission at zero bias between two semi-infinite perfect crystals, from plane-wave PAW DFT in our DFT code, in r²SCAN, PBEsol and LAK (the meta-GGA of Lebeda, Aschebrock and Kümmel), all on one structure. The junction's potential comes from a slab of 348 atoms, with about 15 Å or more of each crystal, k-points that span 38 Å or more, a Gaussian smearing of 0.1 eV and no search for lower electronic states. Each crystal's potential comes from a bulk run of its own. The plane waves fade out smoothly around 510 eV in r²SCAN, 480 eV in PBEsol and 570 eV in LAK. The conductance per area, G, is averaged over the electrons' energies at 300 K, with the atoms at rest, and is summed over 58 inequivalent k-points in r²SCAN, on a fixed mesh of 14×8. With G₁ and G₂ the perfect crystals' ballistic conductances, the specific resistance is 1/G − (1/G₁ + 1/G₂)/2, a formula that takes the arriving electrons' directions to be randomised. 1 fΩ m² is 10⁻¹⁵ Ω m².", "adhesion": "The stack is parted at the weakest rigid cut that was found, which may run through the film, along one of its faces or just inside a lead. The rigid work of separation leaves each half's atoms as they were. The potentials ranked 91 partings, and r²SCAN their best 3. The relaxed work is the same cut's, and is lowered by any energy that the quenched film frees by rearranging, so that cut or another may relax to much less. The whole film is also parted rigidly from each lead, which strips off any of its light atoms that have bonded to that lead, and can leave one with no neighbour. Each half keeps the stack's plane lattice, and for the relaxed work was shaken and relaxed by r²SCAN, with no search for reconstructions. The energies are single points with 20 k-points and 0.15 eV of smearing, extrapolated to none, each with a search for lower electronic states, which tries other magnetic orders in r²SCAN only. PBEsol and RPBE use r²SCAN's structures, scaled evenly to their own mean volume of the two leads."}, "checks_and_errors": {"resistance": "This method missed its lab check. On sharp joins of 27 pairs of elemental metals, the main method differed from the resistances measured in cold, mostly sputtered multilayers by a factor of 1.8 on average, with 16 too high, and several off by over threefold. A magnet counted by a quarter of the sum of its two spins' resistances. Without the 4 pairs that mix most in those samples the mean factor was 1.6. Where two pairs' measurements differ by over 75%, it ordered them rightly 83% of the time. Through a layer of h-BN it was many orders of magnitude under the one measurement, whose transferred sheet may not have been in clean contact. We found no usable measurement for a conducting liner, a residue or a compound's join. As a second code, SIESTA with TBtrans repeated 88 of our smaller junctions in PBEsol, on the same structures and by the same formula. Of those, 53 had a liner or residue, and 81 were drawn at random. It gave no result on 2 more. It hadn't finished 2 more. Our DFT code's whole resistance differed from SIESTA's by a median 1.9%, and by at most 17%.", "adhesion": "Works of adhesion missed our lab check, on 12 similar pairs, nearly all with Cu. Clean cells at 0 K differed from the measurements, most of which were made hot, by 99% of their size on average (10 too high).", "our_tests_of_these_stacks": "In 12 stacks without a quenched film, longer leads with refined k-points moved the resistance by under 4%, but by 9% through graphene, and in eight denser k-points moved the work by under 1%. The other samples show how much the arrangement matters. No wider repeat or slower quench was tried.", "limits": "Each sample is one small periodic patch, whose atoms are at rest. Semilocal functionals can make an oxide or a nitride conduct too well."}, "layers_in_r²SCAN": {"lower NiSi": {"crystal": "MnP type", "axes_of_its_indices_A": [5.1, 3.3, 5.6], "surface_cells": 3, "principal_strains_in_the_plane_percent": [0.0, 0.0], "strain_along_the_normal_percent": 0.0}, "TaN": {"atoms": {"Ta": 18, "N": 18}, "atoms_per_nm2": 42.2, "range_of_their_heights_A": 4.03}, "upper NiSi": {"crystal": "MnP type", "axes_of_its_indices_A": [5.1, 3.3, 5.6], "surface_cells": 3, "principal_strains_in_the_plane_percent": [0.0, 0.0], "strain_along_the_normal_percent": 0.0, "least_angle_between_its_closest_rows_and_those_of_the_crystal_below_deg": 0}}, "resistance": {"by_method": {"r²SCAN": {"specific_resistance_fOhm_m2": 4.49, "conductance_per_fOhm_m2": 0.1598, "perfect_crystal's_ballistic_conductance_per_fOhm_m2": 0.567, "percent_of_channels_reflected": 71.8, "change_in_the_resistance_on_every_other_k_point_percent": 0.8}, "PBEsol": {"specific_resistance_fOhm_m2": 3.99, "conductance_per_fOhm_m2": 0.1748, "perfect_crystal's_ballistic_conductance_per_fOhm_m2": 0.576, "percent_of_channels_reflected": 69.7, "change_in_the_resistance_on_every_other_k_point_percent": 0.5}, "LAK": {"specific_resistance_fOhm_m2": 4.93, "conductance_per_fOhm_m2": 0.1491, "perfect_crystal's_ballistic_conductance_per_fOhm_m2": 0.563, "percent_of_channels_reflected": 73.5, "change_in_the_resistance_on_every_other_k_point_percent": 1.0}}, "range_across_methods_as_percent_of_their_mean": 21.1, "what_it_adds_to_a_via_of_10_by_10_nm_in_r²SCAN_ohm": 44.9}, "adhesion": {"the weakest cut": {"rigid_work_of_separation_J_m2": {"r²SCAN": 3.49, "PBEsol": 3.63, "RPBE": 2.86}, "relaxed_work_of_separation_J_m2": {"r²SCAN": 2.52, "PBEsol": 2.68, "RPBE": 1.85}, "where": "The cut parts the whole film cleanly from the upper lead.", "work_functions_of_the_relaxed_faces_in_r²SCAN_eV": {"lower half": 3.84, "upper half": 4.84}}, "lower NiSi | TaN": {"rigid_work_of_parting_the_whole_film_from_that_lead_J_m2": {"r²SCAN": 3.64, "PBEsol": 3.79, "RPBE": 2.99}}, "TaN | upper NiSi": {"rigid_work_of_parting_the_whole_film_from_that_lead_J_m2": {"r²SCAN": 3.49, "PBEsol": 3.63, "RPBE": 2.86}}}, "other_samples": [{"r²SCAN_energy_over_the_given_form_J_m2": 0.033, "r²SCAN_specific_resistance_fOhm_m2": 4.08, "r²SCAN_rigid_work_of_separation_J_m2": 3.97, "r²SCAN_relaxed_work_of_separation_J_m2": 2.5, "notes": ["The film is disordered, apart from any layering.", "The cut parts the whole film cleanly from the upper lead.", "As the halves relaxed, 6 of the film's 36 atoms moved by over 0.5 Å, and the furthest went 1.4 Å."]}, {"r²SCAN_energy_over_the_given_form_J_m2": 0.047, "r²SCAN_specific_resistance_fOhm_m2": 4.4, "r²SCAN_rigid_work_of_separation_J_m2": 3.56, "r²SCAN_relaxed_work_of_separation_J_m2": 2.23, "notes": ["The film is disordered, apart from any layering.", "The cut parts the whole film cleanly from the lower lead.", "As the halves relaxed, 7 of the film's 36 atoms moved by over 0.5 Å, and the furthest went 1.2 Å."]}], "with_copper_for_comparison": {"Cu(111) | about 5 Å of melt-quenched TaN | Cu(111)": {"specific_resistance_fOhm_m2": {"r²SCAN": 2.07, "PBEsol": 1.98, "LAK": 2.16}, "rigid_work_of_separation_J_m2": {"r²SCAN": 2.69, "PBEsol": 2.87, "RPBE": 1.98}, "notes": ["The cut parts the whole film cleanly from the upper lead."]}}, "bonds_and_charges_in_r²SCAN": {"TaN": {"its_atoms": {"Ta": {"atoms": 18, "mean_bader_charge_e": 1.8}, "N": {"atoms": 18, "mean_bader_charge_e": -1.7}}, "their_neighbours": {"N-N": {"shortest_A": 2.48}, "N-Si": {"shortest_A": 1.74, "within_2.18_A": {"for_each_atom": 0.2, "mean_A": 1.79}}, "N-Ni": {"shortest_A": 1.98, "within_2.41_A": {"for_each_atom": 0.2, "mean_A": 2.03}}, "N-Ta": {"shortest_A": 1.93, "within_2.59_A": {"for_each_atom": 4.1, "mean_A": 2.15}}, "Ta-N": {"shortest_A": 1.93, "within_2.59_A": {"for_each_atom": 4.1, "mean_A": 2.15}}, "Ta-Si": {"shortest_A": 2.55, "within_3.07_A": {"for_each_atom": 0.9, "mean_A": 2.75}}, "Ta-Ni": {"shortest_A": 2.4, "within_3.3_A": {"for_each_atom": 1.2, "mean_A": 2.83}}, "Ta-Ta": {"shortest_A": 2.82, "within_3.48_A": {"for_each_atom": 5.8, "mean_A": 3.11}}}, "the_leads'_atoms_that_it_touches_beyond_that_range": {"Si": {"atoms": 12, "mean_bader_charge_e": 0.41}, "Ni": {"atoms": 12, "mean_bader_charge_e": -0.61}}}, "the leads' deeper relaxed planes": {"lower NiSi": {"Si": {"atoms": 18, "mean_bader_charge_e": 0.55}, "Ni": {"atoms": 18, "mean_bader_charge_e": -0.54}}, "upper NiSi": {"Ni": {"atoms": 18, "mean_bader_charge_e": -0.53}, "Si": {"atoms": 18, "mean_bader_charge_e": 0.55}}}, "net_bader_charge_e_per_nm2": {"lower NiSi": -1.2, "TaN": 2.1, "upper NiSi": -1.0}}, "notes": ["The film is disordered, apart from any layering: in its most ordered slice of 16 heavy atoms, the strongest Bragg peak off the normal has 0.68 of a lattice's amplitude, against 0.64 for random places.", "Of its 18 N atoms, the lower lead bonds to 4 and the upper to 3. So its formula is only what was put in, and its own metal has less N to itself than in bulk TaN.", "As the halves relaxed, 5 of the film's 36 atoms moved by over 0.5 Å, and the furthest went 1.3 Å.", "r²SCAN found moments of up to 0.9 μB in the rigid lower half, counting the slab's far faces.", "PBEsol found moments of up to 0.6 μB in the rigid lower half, counting the slab's far faces.", "RPBE found moments of up to 0.8 μB in the rigid lower half, counting the slab's far faces."], "structure": {"about": "The relaxed slab. Its first 36 atoms and its next 36 are perfect crystal, which the lower and the upper lead continue.", "cell_A": [[7.5598, 0.0, 0.0], [-2.807, 11.2978, 0.0], [0.0, 0.0, 41.0]], "atoms_A": [["Si", 5.684, 3.922, 9.844], ["Si", 2.228, 7.688, 9.844], ["Si", 1.579, 0.156, 9.844], ["Si", 6.043, 0.783, 9.844], ["Si", 2.587, 4.549, 9.844], ["Si", -0.868, 8.315, 9.844], ["Ni", 2.607, 2.285, 9.844], ["Ni", -0.849, 6.051, 9.844], ["Ni", 3.255, 9.817, 9.844], ["Ni", 1.026, 11.24, 9.844], ["Ni", 0.377, 3.708, 9.844], ["Ni", 4.482, 7.474, 9.844], ["Si", 4.124, 1.502, 8.172], ["Si", 0.668, 5.268, 8.172], ["Si", 4.772, 9.034, 8.172], ["Si", 1.676, 9.662, 8.172], ["Si", 1.027, 2.13, 8.172], ["Si", 5.132, 5.896, 8.172], ["Ni", 6.333, 2.343, 8.172], ["Ni", 2.878, 6.109, 8.172], ["Ni", -0.578, 9.875, 8.172], ["Ni", 0.0, 0.0, 8.172], ["Ni", 4.104, 3.766, 8.172], ["Ni", 0.649, 7.532, 8.172], ["Si", 5.684, 3.922, 6.5], ["Si", 2.228, 7.688, 6.5], ["Si", 1.579, 0.156, 6.5], ["Si", 6.043, 0.783, 6.5], ["Si", 2.587, 4.549, 6.5], ["Si", -0.868, 8.315, 6.5], ["Ni", 2.607, 2.285, 6.5], ["Ni", -0.849, 6.051, 6.5], ["Ni", 3.255, 9.817, 6.5], ["Ni", 1.026, 11.24, 6.5], ["Ni", 0.377, 3.708, 6.5], ["Ni", 4.482, 7.474, 6.5], ["Ni", -1.189, 6.135, 30.334], ["Ni", 2.915, 9.901, 30.334], ["Ni", 2.267, 2.369, 30.334], ["Ni", 5.145, 8.478, 30.334], ["Ni", 4.496, 0.946, 30.334], ["Ni", 1.04, 4.712, 30.334], ["Si", 3.294, 4.498, 30.334], ["Si", -0.162, 8.264, 30.334], ["Si", 6.75, 0.732, 30.334], ["Si", 2.935, 7.637, 30.334], ["Si", 2.286, 0.105, 30.334], ["Si", 6.39, 3.871, 30.334], ["Ni", 2.644, 6.077, 32.006], ["Ni", -0.811, 9.843, 32.006], ["Ni", 6.1, 2.311, 32.006], ["Ni", 1.418, 8.42, 32.006], ["Ni", 0.769, 0.888, 32.006], ["Ni", 4.873, 4.654, 32.006], ["Si", 4.854, 6.918, 32.006], ["Si", 1.398, 10.684, 32.006], ["Si", 0.75, 3.152, 32.006], ["Si", 4.495, 10.056, 32.006], ["Si", 3.846, 2.524, 32.006], ["Si", 0.39, 6.29, 32.006], ["Ni", -1.189, 6.135, 33.678], ["Ni", 2.915, 9.901, 33.678], ["Ni", 2.267, 2.369, 33.678], ["Ni", 5.145, 8.478, 33.678], ["Ni", 4.496, 0.946, 33.678], ["Ni", 1.04, 4.712, 33.678], ["Si", 3.294, 4.498, 33.678], ["Si", -0.162, 8.264, 33.678], ["Si", 6.75, 0.732, 33.678], ["Si", 2.935, 7.637, 33.678], ["Si", 2.286, 0.105, 33.678], ["Si", 6.39, 3.871, 33.678], ["Si", 5.554, 3.917, 16.407], ["Si", 2.33, 7.503, 16.465], ["Si", 1.77, 0.189, 16.564], ["Si", 6.06, 0.754, 16.459], ["Si", 2.599, 4.716, 16.372], ["Si", -0.768, 8.088, 16.791], ["Ni", 2.666, 2.396, 16.434], ["Ni", -0.935, 5.92, 16.521], ["Ni", 3.275, 9.712, 16.511], ["Ni", 1.162, 11.227, 16.288], ["Ni", 0.389, 3.826, 16.608], ["Ni", 4.606, 7.439, 16.341], ["Si", 4.161, 1.579, 14.84], ["Si", 0.609, 5.257, 14.854], ["Si", 4.767, 9.097, 14.831], ["Si", 1.718, 9.538, 14.884], ["Si", 1.014, 2.18, 14.929], ["Si", 5.141, 5.848, 14.803], ["Ni", 6.352, 2.384, 14.839], ["Ni", 2.879, 6.125, 14.67], ["Ni", -0.579, 9.792, 15.029], ["Ni", 0.038, 0.032, 14.908], ["Ni", 4.058, 3.794, 14.708], ["Ni", 0.623, 7.519, 14.853], ["Si", 5.702, 3.941, 13.125], ["Si", 2.214, 7.731, 13.15], ["Si", 1.604, 0.11, 13.244], ["Si", 6.085, 0.78, 13.197], ["Si", 2.52, 4.523, 13.103], ["Si", -0.855, 8.349, 13.222], ["Ni", 2.589, 2.262, 13.19], ["Ni", -0.836, 6.06, 13.143], ["Ni", 3.262, 9.815, 13.135], ["Ni", 1.065, 11.235, 13.279], ["Ni", 0.375, 3.688, 13.144], ["Ni", 4.5, 7.493, 13.2], ["Si", 4.12, 1.473, 11.543], ["Si", 0.66, 5.28, 11.489], ["Si", 4.794, 9.028, 11.517], ["Si", 1.657, 9.693, 11.509], ["Si", 1.033, 2.101, 11.511], ["Si", 5.122, 5.907, 11.508], ["Ni", 6.337, 2.331, 11.504], ["Ni", 2.868, 6.123, 11.51], ["Ni", -0.581, 9.887, 11.521], ["Ni", 0.011, -0.003, 11.522], ["Ni", 4.098, 3.752, 11.504], ["Ni", 0.64, 7.551, 11.504], ["Ni", -1.254, 6.191, 23.865], ["Ni", 2.924, 9.714, 23.943], ["Ni", 2.185, 2.513, 23.678], ["Ni", 5.153, 8.476, 23.961], ["Ni", 4.485, 0.991, 23.514], ["Ni", 1.079, 4.878, 24.001], ["Si", 3.36, 4.637, 23.645], ["Si", -0.208, 8.195, 23.715], ["Si", 6.645, 0.393, 23.614], ["Si", 3.086, 7.481, 23.732], ["Si", 2.35, 0.197, 23.539], ["Si", 6.378, 4.03, 23.688], ["Ni", 2.662, 6.075, 25.489], ["Ni", -0.749, 9.87, 25.295], ["Ni", 6.112, 2.28, 25.181], ["Ni", 1.414, 8.41, 25.397], ["Ni", 0.766, 0.857, 25.196], ["Ni", 4.878, 4.599, 25.432], ["Si", 4.817, 6.838, 25.458], ["Si", 1.377, 10.713, 25.224], ["Si", 0.711, 3.106, 25.34], ["Si", 4.564, 10.084, 25.4], ["Si", 3.833, 2.525, 25.229], ["Si", 0.378, 6.404, 25.443], ["Ni", -1.197, 6.108, 27.07], ["Ni", 2.917, 9.948, 26.988], ["Ni", 2.265, 2.345, 26.989], ["Ni", 5.155, 8.496, 27.012], ["Ni", 4.498, 0.958, 26.93], ["Ni", 1.019, 4.686, 26.965], ["Si", 3.278, 4.432, 27.029], ["Si", -0.161, 8.286, 27.034], ["Si", 6.769, 0.787, 26.945], ["Si", 2.94, 7.684, 27.058], ["Si", 2.291, 0.105, 26.959], ["Si", 6.389, 3.804, 26.984], ["Ni", 2.646, 6.064, 28.668], ["Ni", -0.807, 9.861, 28.66], ["Ni", 6.106, 2.293, 28.675], ["Ni", 1.42, 8.444, 28.691], ["Ni", 0.775, 0.888, 28.663], ["Ni", 4.872, 4.629, 28.673], ["Si", 4.848, 6.913, 28.676], ["Si", 1.404, 10.717, 28.641], ["Si", 0.753, 3.149, 28.659], ["Si", 4.493, 10.077, 28.659], ["Si", 3.851, 2.49, 28.662], ["Si", 0.407, 6.287, 28.677], ["Ta", 0.935, 4.512, 21.635], ["N", 5.103, 2.039, 20.266], ["Ta", 1.915, 9.128, 18.764], ["N", -1.008, 9.918, 20.611], ["N", 2.842, 9.49, 20.884], ["N", 4.676, 4.988, 19.211], ["Ta", 1.329, 0.607, 20.907], ["Ta", 4.76, 9.268, 21.621], ["Ta", 4.86, 5.187, 21.482], ["N", 0.727, 6.252, 20.456], ["N", 2.893, 4.407, 20.887], ["N", 3.812, 9.95, 18.397], ["Ta", 4.082, 1.376, 18.443], ["Ta", 0.922, 10.3, 21.516], ["Ta", 6.46, 2.331, 21.75], ["N", -0.963, 4.225, 20.87], ["N", 0.55, 8.345, 22.154], ["Ta", 6.178, 0.053, 19.924], ["Ta", -1.836, 9.906, 18.622], ["N", 7.149, 0.22, 21.89], ["Ta", 4.564, 6.885, 18.883], ["Ta", 2.218, 7.529, 21.215], ["Ta", 0.823, 1.755, 18.342], ["N", 2.66, 7.273, 19.185], ["Ta", 3.363, 2.476, 21.452], ["N", 1.321, 10.962, 19.587], ["Ta", 2.904, 3.935, 18.799], ["N", 6.286, 1.417, 18.128], ["N", 4.829, 7.218, 20.981], ["Ta", -0.601, 7.893, 20.351], ["N", -0.001, 8.436, 18.391], ["N", 1.134, 2.499, 21.873], ["Ta", 0.953, 6.04, 18.37], ["N", 2.432, 1.959, 19.613], ["Ta", 6.188, 3.548, 18.933], ["N", 0.658, 3.909, 18.605]]}, "run_times": ["r²SCAN relaxation of a bulk crystal, in our DFT code (8 atoms): 35 s on 8 vCPUs (AMD EPYC).", "r²SCAN relaxation of the bulk crystals on their common plane lattice, in our DFT code (8 atoms): 36 s on 16 vCPUs (AMD EPYC).", "melting and quenching of the film with the learned potentials PET-MAD-XS and PET-MAD (204 atoms): 1,976 s on 16 vCPUs (AMD EPYC).", "r²SCAN relaxation of the stack, in our DFT code, 3 runs (204 atoms): 2,190 to 3,738 s each on 32 vCPUs (Intel Xeon).", "r²SCAN single point, in our DFT code, 3 runs (204 atoms): 1,316 to 3,788 s each on 60 vCPUs (AMD EPYC, Intel Xeon).", "search for the weakest rigid cut with the learned potentials PET-MAD-XS and PET-MAD, 3 runs (204 atoms): 126 to 171 s each on 16 vCPUs (AMD EPYC).", "r²SCAN single point, in our DFT code, 6 runs (120 to 125 atoms): 1,924 to 8,152 s each on 32 vCPUs (AMD EPYC, Intel Xeon).", "r²SCAN single point, in our DFT code, 10 runs (60 to 84 atoms): 664 to 3,157 s each on 16 vCPUs (AMD EPYC, Intel Xeon, Intel Xeon Platinum 8488C).", "r²SCAN relaxation of one of the parted halves, in our DFT code (120 atoms): 621 s on 32 vCPUs (AMD EPYC).", "PBEsol relaxation of a bulk crystal, in our DFT code (8 atoms): 32 s on 16 vCPUs (AMD EPYC).", "PBEsol single point, in our DFT code, 2 runs (120 to 204 atoms): 38 to 64 s each on one H100.", "RPBE relaxation of a bulk crystal, in our DFT code (8 atoms): 27 s on 16 vCPUs (AMD EPYC).", "RPBE single point, in our DFT code, 2 runs (120 to 204 atoms): 54 to 75 s each on one H100.", "r²SCAN relaxation of one of the parted halves, in our DFT code, 3 runs (84 atoms): 114 to 240 s each on 16 vCPUs (AMD EPYC).", "PBEsol single point, in our DFT code, 3 runs (84 atoms): 330 to 764 s each on 16 vCPUs (AMD EPYC, Intel Xeon).", "RPBE single point, in our DFT code, 3 runs (84 atoms): 556 to 697 s each on 16 vCPUs (AMD EPYC, Intel Xeon).", "PBEsol single point, in our DFT code, 2 runs (120 atoms): 603 to 750 s each on 32 vCPUs (AMD EPYC).", "RPBE single point, in our DFT code, 2 runs (120 atoms): 771 to 1,028 s each on 32 vCPUs (AMD EPYC).", "r²SCAN transmission in our DFT code, 3 runs (348 atoms): 178 to 249 s each on one H100.", "PBEsol transmission in our DFT code (348 atoms): 132 s on one H100.", "LAK transmission in our DFT code (348 atoms): 280 s on one H100.", "r²SCAN single point, in our DFT code, 4 runs (120 to 144 atoms): 77 to 122 s each on one H100.", "r²SCAN relaxation of one of the parted halves, in our DFT code, 2 runs (120 atoms): 32 to 36 s each on one H100."]}